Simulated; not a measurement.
{"formula": "MgHgTe2", "space_group": "Pmn2_1", "property": "Raman spectrum", "method": {"name": "harmonic modes at Γ, from force constants by displacements in r²SCAN+rVV10, and Born charges and Raman tensors by perturbation theory in r²SCAN, with Placzek's formula for a powder's areas at 532 nm and 300 K, off resonance", "program": "The DFT code, with our own scripts for the modes, their symmetries and their areas", "known_error": "In our tests on 40 insulators, half of 110 measured Raman lines were met within 1.4%, and nine in ten within 7%; the line of largest area was the one that is measured strongest in 8 of 10 crystals (whose spectra we took from memory), and no efficiency was set against a measured one."}, "notes": ["Strongest means of largest area. Widths aren't calculated, and a narrow line may stand taller.", "Only a few kinds of bond are examined in naming a mode's motion, so it may also stretch others.", "Stability away from Γ wasn't calculated.", "The values leave out spin–orbit coupling.", "The remaining notes are on the crystal's structure and ground state.", "Without spin–orbit coupling, a narrow gap in r²SCAN+rVV10 of a compound of Sb, Te, Hg or Tl can be too wide as well as too narrow.", "With spin–orbit coupling a gap in r²SCAN+rVV10 is usually too narrow, so it needn't be nearer the real one than the gap without."], "caution": "Some of these results are doubtful; see the notes after them.", "values": {"lines_allowed_by_symmetry": 21, "strongest_line_cm-1": 96, "strongest_line_percent_of_area": 27, "strongest_line_efficiency_1e-9_per_cm_per_sr": 560, "total_efficiency_1e-9_per_cm_per_sr": 2100, "lines": [{"frequency_cm-1": 19, "symmetry": "A2", "area_percent_of_strongest": null, "kinetic_energy_and_motion": "Hg 77%, Te 23%"}, {"frequency_cm-1": 24, "symmetry": "A1", "area_percent_of_strongest": null, "kinetic_energy_and_motion": "Hg 70%, Te 27%"}, {"frequency_cm-1": 30, "symmetry": "B1", "area_percent_of_strongest": null, "kinetic_energy_and_motion": "Te 61%, Hg 28%"}, {"frequency_cm-1": 42, "symmetry": "B2", "area_percent_of_strongest": null, "kinetic_energy_and_motion": "Hg 60%, Te 34%"}, {"frequency_cm-1": 46, "symmetry": "A2", "area_percent_of_strongest": null, "kinetic_energy_and_motion": "Te 84%, Mg 16%"}, {"frequency_cm-1": 49, "symmetry": "A1", "area_percent_of_strongest": null, "kinetic_energy_and_motion": "Te 62%, Hg 26%"}, {"frequency_cm-1": 85, "symmetry": "B2", "area_percent_of_strongest": 18, "kinetic_energy_and_motion": "Hg 49%, Te 47%"}, {"frequency_cm-1": 96, "symmetry": "A1", "area_percent_of_strongest": 100, "kinetic_energy_and_motion": "Te 75%, Hg 19%"}, {"frequency_cm-1": 114, "symmetry": "B1", "area_percent_of_strongest": 23, "kinetic_energy_and_motion": "Te 70%, Hg 30%; stretches Hg–Te"}, {"frequency_cm-1": 118, "symmetry": "B2", "area_percent_of_strongest": 19, "kinetic_energy_and_motion": "Te 79%, Hg 21%; stretches Hg–Te"}, {"frequency_cm-1": 123, "symmetry": "A1", "area_percent_of_strongest": 77, "kinetic_energy_and_motion": "Te 79%, Hg 21%; stretches Hg–Te"}, {"frequency_cm-1": 124, "symmetry": "B2", "area_percent_of_strongest": 27, "kinetic_energy_and_motion": "Te 72%, Hg 25%; stretches Hg–Te"}, {"frequency_cm-1": 128, "symmetry": "B2", "area_percent_of_strongest": 11, "kinetic_energy_and_motion": "Te 97%; stretches Hg–Te"}, {"frequency_cm-1": 128, "symmetry": "A2", "area_percent_of_strongest": 5, "kinetic_energy_and_motion": "Te 77%, Hg 23%; stretches Hg–Te"}, {"frequency_cm-1": 131, "symmetry": "A1", "area_percent_of_strongest": 28, "kinetic_energy_and_motion": "Te 77%, Hg 22%; stretches Hg–Te"}, {"frequency_cm-1": 237, "symmetry": "A1", "area_percent_of_strongest": 31, "kinetic_energy_and_motion": "Mg 85%; stretches Mg–Te"}, {"frequency_cm-1": 243, "symmetry": "A2", "area_percent_of_strongest": 2, "kinetic_energy_and_motion": "Mg 83%, Te 17%; stretches Mg–Te"}, {"frequency_cm-1": 244, "symmetry": "B2", "area_percent_of_strongest": 5, "kinetic_energy_and_motion": "Mg 87%; stretches Mg–Te"}, {"frequency_cm-1": 249, "symmetry": "B1", "area_percent_of_strongest": 7, "kinetic_energy_and_motion": "Mg 84%, Te 16%; stretches Mg–Te"}, {"frequency_cm-1": 252, "symmetry": "A1", "area_percent_of_strongest": 12, "kinetic_energy_and_motion": "Mg 87%; stretches Mg–Te"}, {"frequency_cm-1": 269, "symmetry": "B2", "area_percent_of_strongest": 8, "kinetic_energy_and_motion": "Mg 95%; stretches Mg–Te"}], "optical_modes_by_where_symmetry_allows_them": {"Raman": "4A2", "Raman and infrared": "7A1 + 3B1 + 7B2"}, "mean_electronic_permittivity": 7.84}, "structure": {"cell": {"a": 4.598, "b": 9.135, "c": 6.483}, "sites": [["Mg", "2a", 0, 0.1231, 0], ["Hg", "2a", 0, 0.6255, 0.0043], ["Te", "2a", 0, 0.3714, 0.2505], ["Te", "2a", 0, 0.8793, 0.2586]], "relaxed_in": "r²SCAN+rVV10", "starting_structure": "a calculated one from the Alexandria database"}, "ground_state": {"method": "r²SCAN+rVV10", "program": "dft", "energy_above_hull_meV_per_atom": 12, "magnetic_order": "none"}, "notes_on_the_results": {"notes": ["Its lines under 50 cm⁻¹ aren't counted among the strongest, in the shares or in the efficiencies. They lie close to the laser's own line, and their areas go nearly as the inverse square of an unsure frequency. As calculated, and in percent of the strongest line above 50 cm⁻¹, those areas are 1 at 19, 246 at 24, 462 at 30, 243 at 42, 3 at 46 and 381 at 49 cm⁻¹.", "The line at 123 cm⁻¹ is 77% as strong as the strongest, so the calculation's error could make them change places.", "In the vibration at 96 cm⁻¹, with the largest move of an atom taken as 0.1 Å, the first-order changes of length include +0.03 Å for Mg–Te (2.78 to 2.79 Å long) and −0.06 to +0.02 Å for Hg–Te (2.82 to 2.84 Å long, and changing most at 2.83).", "For the three strongest lines above 50 cm⁻¹, the sites with at least 15% of the kinetic energy are: Te1 (70%) and Hg (19%) in the A1 line at 96 cm⁻¹; Te2 (78%) and Hg (21%) in the A1 line at 123 cm⁻¹; Mg (85%) in the A1 line at 237 cm⁻¹. An element's sites are numbered in the structure's order.", "With a least direct gap of only 1.00 eV in r²SCAN+rVV10, the Raman strengths are rough, and in our test a gap of 1.2 eV gave ZnO the wrong strongest line. They grow fast as a gap narrows, so any error in the gap shows in them, and a laser of 2.33 eV that is near the real gap, or above it, gives other strengths, by resonance.", "The lowest frequency is too near zero to tell whether the crystal would distort, since for such a vibration a real one under 20 cm⁻¹ can't be told from an imaginary one.", "Polar modes are given at their transverse frequencies, with only the Raman area that is scattered within about 15 cm⁻¹ of those. Their longitudinal and oblique waves scatter at other frequencies, up to 274 cm⁻¹, and are left out of the lines, the total and the shares."]}, "run_times": {"this_property": ["r²SCAN+rVV10 finite-difference Γ-point phonons with their ground state (8 atoms, 90 k-points): 81 s on 16 vCPUs (AMD EPYC).", "r²SCAN DFPT permittivity and Born charges with their ground state (8 atoms, 90 k-points, further k-points of its own for the field's response): 69 s on 16 vCPUs (AMD EPYC).", "r²SCAN DFPT Raman tensors and χ⁽²⁾ with their ground state (8 atoms, 60 k-points, 385-point k-mesh for the density and further k-points of its own for the field's response): 11 min on 16 vCPUs (AMD EPYC).", "Together these used 3.7 vCPU-hours."]}}